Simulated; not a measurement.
{"title": "On CaF₂(111), one Ca atom takes 2 I in exchange for the surface's halide", "sort": "ligand exchange", "process": "A model of a step in thermal atomic layer etching. Materials and reagents are varied systematically, so this pair needn't be a known or workable etch.", "surface": "CaF₂(111). The reacting atom is one of the top Ca atoms, chosen for its low coordination. It starts with 7 F as neighbours, of which no F is terminal.", "notation": "Each energy is that of its equation's right side less the left, so it's negative where energy is released. What isn't in square brackets is a gas.", "series": [{"series": "On fluorides and fluorinated surfaces, a metal atom takes 2 I in exchange for the surface's halide", "what_changes": "the surface", "here": "CaF₂(111)"}, {"series": "On the (111) face of a fluorite difluoride, a metal atom takes 2 I in exchange for the surface's halide", "what_changes": "the compound", "here": "CaF₂"}, {"series": "On CaF₂(111), one Ca atom takes 2 of an anionic ligand in exchange for the surface's halide", "what_changes": "the ligand", "here": "I"}, {"series": "On CaF₂(111), one Ca atom takes one I after another", "what_changes": "their number", "here": 2}, {"series": "On fluorides and fluorinated surfaces, a metal atom takes as many I as its valence", "what_changes": "the surface", "here": "CaF₂(111)"}], "method": {"slab": "The slab was cut from the crystal, at r²SCAN+rVV10's lattice, as a stoichiometric and nonpolar one whose ending the learned potential PET-MAD chose. Both its sides were relaxed in r²SCAN+rVV10 before its lowest atoms were held. For this record DFT relaxed all but the 24 held atoms of the slab's 108 (Ca₃₆F₇₂), in a periodic cell of 13.27 by 13.27 Å at 60° (1.52 nm²) that is 27.5 Å high.", "dft": "Plane-wave PAW DFT in our DFT code, with a cutoff of 570 eV (around which the plane waves fade out), the Γ point alone, Gaussian smearing of 0.02 eV and a dipole correction. Each gas is one molecule in a box, at the same cutoff. Structures were converged on r²SCAN+rVV10's own forces, to 0.03 eV/Å unless a doubt says otherwise, by our optimiser, in which a learned potential only chooses the next point. Each energy is then a single point with a search for lower electronic states, magnetic ones included. The values in HSE06-D3(BJ), rev-vdW-DF2, RPBE and ωB97M-V are such single points on r²SCAN+rVV10's structures, and not those methods' own minima or saddles. RPBE has no dispersion term, so can put a state that dispersion binds, as it does a large adsorbed molecule, far too high.", "search": "Each changed surface was searched with the potential PET-MAD-S 1.6, learned from r²SCAN without spin, with D3(BJ) added, in 144 to 480 relaxations from random starts, short hot dynamics, ligands placed anew and hops of anions. Only forms in which every ligand is whole and bonded to the reacting atom, and no other metal atom has moved by over 1.6 Å, were counted. Those counts include a deeper search, from new starts and with more moves of anions, for the surface with 2 I on its Ca atom and 2 F fewer and the surface without its Ca atom and 2 F. The vacancy was also searched without the limit on moves, which gained 0.1 eV at most. Molecules' shapes and spins were searched with the learned potential OrbMol-v2. DFT relaxed the lowest one or few of each, and its own lowest is given. A lower form may exist.", "crystal": "The bulk crystal is CaF₂ in the space group Fm-3m, relaxed in r²SCAN+rVV10, with a 7×7×7 mesh of k-points."}, "known_errors": ["This sort missed our check against the temperatures at which chlorosilanes and TiCl₄ begin to etch fluoride powders, which tests only an order. Over 17 cases, the energy of an atom's whole removal from one flat face in r²SCAN+rVV10 put 28 of 38 like pairs (74%) in the measured order, where the mark was 75% and chance gives 50%. Those cases rest on seven slabs, and no other ligand or sort of surface was tested.", "A search with twice the effort and another seed led DFT to a form of one of the changed surfaces over 0.1 eV lower in 11 of 46 repeated cases (by up to 1.33 eV). Those repeats were made without any deeper search. On halides, slabs with 1.5 to 2.1 times the atoms changed 12 cases' energies by 0.076 eV on average (2.1% of their mean size), and by at most 0.22. VASP, on the same structures and where it found the same total moments, changed 26 cases' energies by 0.035 eV on average (1.3% of their mean size), and by at most 0.18. A finer k-mesh changed 24 cases' energies by 0.007 eV on average (0.2% of their mean size), and by at most 0.08.", "With two or more ligands on the atom, one search alone can miss a far lower form. ", "Molecules and crystals passed our check of the changes between like cases, against measured or tabulated enthalpies, which include the vibrations that these energies lack. r²SCAN+rVV10's mean errors, with their shares of the enthalpies' mean size, were 0.17 eV (5%) for 19 sublimations of halides, 0.10 eV (9%) for 13 gaseous dimers and adducts, 0.31 eV (33%) for 9 gas reactions that each exchange two to four F for Cl (half of it from InF₃ alone) and 0.33 eV (35%) for 4 reactions that form gaseous acetylacetonates. In the first two groups its values mostly lie above the enthalpies. On r²SCAN+rVV10's structures the four shares were 4, 8, 50 and 52% in HSE06-D3(BJ); 11, 10, 39 and 46% in rev-vdW-DF2; 43, 42, 41 and 53% in RPBE; 4, 5, 35 and 24% in ωB97M-V.", "Energies are electronic ones, extrapolated to no smearing, with no zero-point, thermal or entropy terms and no spin–orbit coupling. They hold for this slab and coverage, and the slab's size wasn't varied for this case.", "These are differences between minima. No barrier was calculated, nor any decomposition of the ligands, and each gas is the one written molecule, though some would condense or form larger ones."], "values": [{"quantity": "energy to take up the last ligand from its acid", "definition": "[the surface with 1 I on its Ca atom and 1 F fewer] + HI → [the surface with 2 I on its Ca atom and 2 F fewer] + HF", "eV": {"r²SCAN+rVV10": 0.01, "HSE06-D3(BJ)": -0.27, "rev-vdW-DF2": 0.14, "RPBE": 0.33, "ωB97M-V": -0.03}, "agreement": "The 4 methods with dispersion disagree on the sign, and span 0.41 eV."}, {"quantity": "energy for the atom to leave with its ligands", "definition": "[the surface with 2 I on its Ca atom and 2 F fewer] → [the surface without its Ca atom and 2 F] + CaI₂", "eV": {"r²SCAN+rVV10": 6.14, "HSE06-D3(BJ)": 6.37, "rev-vdW-DF2": 5.53, "RPBE": 3.85, "ωB97M-V": 6.21}, "agreement": "The 4 methods with dispersion agree on the sign, and span 0.84 eV, or 14% of r²SCAN+rVV10's value. RPBE, without dispersion, has the same sign as r²SCAN+rVV10."}, {"quantity": "energy for the atom to leave as its plain halide", "definition": "[the starting surface] → [the surface without its Ca atom and 2 F] + CaF₂", "eV": {"r²SCAN+rVV10": 6.55, "HSE06-D3(BJ)": 6.46, "rev-vdW-DF2": 5.92, "RPBE": 4.75, "ωB97M-V": 6.66}, "agreement": "The 4 methods with dispersion agree on the sign, and span 0.74 eV, or 11% of r²SCAN+rVV10's value. RPBE, without dispersion, has the same sign as r²SCAN+rVV10."}, {"quantity": "energy of the whole removal from this site", "definition": "[the starting surface] + 2 HI → [the surface without its Ca atom and 2 F] + CaI₂ + 2 HF", "eV": {"r²SCAN+rVV10": 5.95, "HSE06-D3(BJ)": 5.64, "rev-vdW-DF2": 5.61, "RPBE": 4.3, "ωB97M-V": 5.97}, "agreement": "The 4 methods with dispersion agree on the sign, and span 0.36 eV, or 6% of r²SCAN+rVV10's value. RPBE, without dispersion, has the same sign as r²SCAN+rVV10."}, {"quantity": "energy of the whole removal from the bulk crystal", "definition": "[one Ca atom's share of the bulk crystal] + 2 HI → CaI₂ + 2 HF", "eV": {"r²SCAN+rVV10": 4.02, "HSE06-D3(BJ)": 3.75, "rev-vdW-DF2": 3.81, "RPBE": 2.75, "ωB97M-V": 3.91}, "agreement": "The 4 methods with dispersion agree on the sign, and span 0.27 eV, or 7% of r²SCAN+rVV10's value. RPBE, without dispersion, has the same sign as r²SCAN+rVV10."}, {"quantity": "energy to take up the last ligand from another reagent", "definition": "[the surface with 1 I on its Ca atom and 1 F fewer] + SiI₄ → [the surface with 2 I on its Ca atom and 2 F fewer] + SiFI₃", "eV": {"r²SCAN+rVV10": -0.56, "HSE06-D3(BJ)": -0.65, "rev-vdW-DF2": -0.36, "RPBE": -0.16, "ωB97M-V": -0.6}, "agreement": "The 4 methods with dispersion agree on the sign, and span 0.29 eV, or 52% of r²SCAN+rVV10's value. RPBE, without dispersion, has the same sign as r²SCAN+rVV10."}, {"quantity": "energy of the whole removal from this site by that reagent", "definition": "[the starting surface] + 2 SiI₄ → [the surface without its Ca atom and 2 F] + CaI₂ + 2 SiFI₃", "eV": {"r²SCAN+rVV10": 4.81, "HSE06-D3(BJ)": 4.89, "rev-vdW-DF2": 4.61, "RPBE": 3.34, "ωB97M-V": 4.82}, "agreement": "The 4 methods with dispersion agree on the sign, and span 0.28 eV, or 6% of r²SCAN+rVV10's value. RPBE, without dispersion, has the same sign as r²SCAN+rVV10."}], "notes": ["In the search for the surface with 2 I on its Ca atom and 2 F fewer, the learned potential met a form 0.24 eV below its own lowest, in which a ligand was no longer bonded to the reacting atom, and which DFT didn't calculate. That form was passed over, so the state may be metastable."], "states": {"about": "All of these are r²SCAN+rVV10's, unless a key names another method. An atom's number is its place in the cell, and a bonded neighbour is any atom within about 1.3 times the sum of the covalent radii. A slab's gap and edges are those of the whole thin slab at its k-points, surface states and underside included, so they aren't the material's own. Where a molecule has no bound empty level, its LUMO is a state of its box. The dipole is the whole cell's, and is positive where its positive end is on top. Numbers differ from state to state. Positions are those of the reacting atom, its ligands and their bonded neighbours, or of the atoms around a vacancy, with the vacuum along +z.", "each": [{"state": "the starting surface", "formula": "Ca₃₆F₇₂", "bonded_neighbours_Å": {"Ca16": "F64 2.33, F96 2.35, F65 2.35, F86 2.35, F84 2.35, F67 2.35, F87 2.35"}, "bonds_that_tie_it_to_the_surface_Å": {"Ca16": [2.33, 2.35, 2.35, 2.35, 2.35, 2.35, 2.35]}, "bader_charges_e": {"Ca16": 1.7}, "gap_eV": {"r²SCAN+rVV10": 7.54, "HSE06-D3(BJ)": 8.63}, "band_edges_from_the_vacuum_eV": {"r²SCAN+rVV10": {"highest_filled": -8.5, "lowest_empty": -0.96}, "HSE06-D3(BJ)": {"highest_filled": -9.56, "lowest_empty": -0.93}}, "dipole_e_Å": 0.03, "positions_Å": "Ca16 9.95 9.58 13.05; F64 9.95 9.58 10.71; F65 7.74 9.58 12.25; F67 11.06 7.66 12.26; F84 11.06 11.49 12.26; F86 8.85 7.66 13.84; F87 12.16 9.58 13.84; F96 8.85 11.49 13.85"}, {"state": "the surface with 1 I on its Ca atom and 1 F fewer", "formula": "Ca₃₆IF₇₁", "bonded_neighbours_Å": {"Ca16": "F67 2.29, F86 2.30, F87 2.31, F64 2.34, F65 2.35, F84 2.35, I108 3.20"}, "bonds_that_tie_it_to_the_surface_Å": {"Ca16": [2.29, 2.3, 2.31, 2.34, 2.35, 2.35]}, "ligands'_bonds_to_metal_atoms_Å": ["I: I108–Ca16 3.20, I108–Ca33 3.20, I108–Ca36 3.20"], "rise_from_its_starting_place_Å": 0.01, "bader_charges_e": {"Ca16": 1.67, "I108": -0.78}, "gap_eV": {"r²SCAN+rVV10": 5.43, "HSE06-D3(BJ)": 5.86}, "dipole_e_Å": -0.36}, {"state": "the surface with 2 I on its Ca atom and 2 F fewer", "formula": "Ca₃₆I₂F₇₀", "bonded_neighbours_Å": {"Ca16": "F85 2.26, F64 2.29, F66 2.29, F83 2.35, F63 2.36, I107 3.22, I108 3.22"}, "bonds_that_tie_it_to_the_surface_Å": {"Ca16": [2.26, 2.29, 2.29, 2.35, 2.36]}, "ligands'_bonds_to_metal_atoms_Å": ["I: I107–Ca16 3.22, I107–Ca33 3.19, I107–Ca36 3.12", "I: I108–Ca16 3.22, I108–Ca24 3.12, I108–Ca34 3.18"], "rise_from_its_starting_place_Å": 0.05, "bader_charges_e": {"Ca16": 1.64, "I107": -0.77, "I108": -0.77, "sum over the ligands": -1.53}, "gap_eV": {"r²SCAN+rVV10": 4.84, "HSE06-D3(BJ)": 5.25}, "band_edges_from_the_vacuum_eV": {"r²SCAN+rVV10": {"highest_filled": -6.56, "lowest_empty": -1.72}, "HSE06-D3(BJ)": {"highest_filled": -6.96, "lowest_empty": -1.71}}, "dipole_e_Å": -0.67, "positions_Å": "Ca16 9.89 9.47 13.10; Ca24 13.35 7.51 13.04; Ca33 10.03 13.50 13.08; Ca34 13.31 11.60 13.08; Ca36 6.46 11.49 13.04; F63 9.94 9.55 10.75; F64 7.75 9.67 12.31; F66 11.14 7.72 12.31; F83 11.01 11.41 12.38; F85 8.81 7.60 13.78; I107 8.69 11.57 15.23; I108 12.30 9.48 15.23"}, {"state": "HI", "formula": "HI", "bonded_neighbours_Å": {"H1": "I2 1.61"}, "bader_charges_e": {"H1": -0.06, "I2": 0.06}}, {"state": "HF", "formula": "HF", "bonded_neighbours_Å": {"H1": "F2 0.92"}, "bader_charges_e": {"H1": 0.72, "F2": -0.72}}, {"state": "the surface without its Ca atom and 2 F", "formula": "Ca₃₅F₇₀", "other_starts_relaxed_by_dft_lie_higher_by_eV": [0.26, 0.45], "bonded_neighbours_Å": {"F64": "Ca30 2.25, Ca35 2.25, Ca14 2.38", "F63": "Ca14 2.24, Ca31 2.25, Ca15 2.25", "F66": "Ca21 2.21, Ca23 2.29, Ca15 2.33", "F83": "Ca32 2.21, Ca33 2.29, Ca31 2.33", "F93": "Ca33 2.21, Ca23 2.21", "Ca23": "F93 2.21, F66 2.29, F84 2.37, F37 2.38, F44 2.39, F48 2.43, F86 2.49", "Ca33": "F93 2.21, F83 2.29, F85 2.37, F72 2.38, F44 2.39, F70 2.43, F92 2.49", "Ca35": "F71 2.22, F64 2.25, F74 2.26, F87 2.30, F78 2.31, F90 2.33"}, "gap_eV": {"r²SCAN+rVV10": 6.36, "HSE06-D3(BJ)": 7.39}, "dipole_e_Å": 0.2, "positions_Å": "Ca23 -0.04 7.70 13.10; Ca33 -0.04 11.45 13.10; Ca35 6.43 11.42 12.96; F63 9.95 9.58 10.56; F64 7.56 9.57 12.35; F66 -2.18 7.48 12.32; F83 -2.18 11.68 12.31; F93 -0.58 9.58 14.14"}, {"state": "CaI₂", "formula": "CaI₂", "bonded_neighbours_Å": {"Ca1": "I3 2.82, I2 2.82"}, "bader_charges_e": {"Ca1": 1.57, "I2": -0.79, "I3": -0.79}, "homo_lumo_gap_eV": {"r²SCAN+rVV10": 4.01, "HSE06-D3(BJ)": 4.31}, "positions_Å": "Ca1 8.01 8.01 9.00; I2 8.61 7.77 6.25; I3 7.41 8.24 11.75"}, {"state": "CaF₂", "formula": "CaF₂", "bonded_neighbours_Å": {"Ca1": "F3 1.98, F2 1.98"}, "bader_charges_e": {"Ca1": 1.65, "F3": -0.82}}, {"state": "SiI₄", "formula": "SiI₄", "bonded_neighbours_Å": {"Si1": "I5 2.44, I3 2.44, I2 2.44, I4 2.44"}, "bader_charges_e": {"Si1": 2.04, "I5": -0.51}}, {"state": "SiFI₃", "formula": "SiI₃F", "bonded_neighbours_Å": {"Si1": "F2 1.58, I5 2.42, I3 2.42, I4 2.42"}, "bader_charges_e": {"Si1": 2.5, "F2": -0.87, "I5": -0.54}}]}, "run_times": ["r²SCAN+rVV10 relaxation in our DFT code, with the learned potential PET-MAD choosing the steps, 9 runs (105 to 108 atoms): 29 to 140 s each on 16 vCPUs (AMD EPYC, Intel Xeon).", "r²SCAN+rVV10 single point in our DFT code, with a search for lower electronic states, 9 runs (105 to 108 atoms): 48 to 133 s each on 16 vCPUs (AMD EPYC, Intel Xeon, Intel Xeon 6975P-C).", "search for low forms with the learned potential PET-MAD and D3(BJ), 7 runs (105 to 108 atoms): 1,009 to 3,940 s each on 16 vCPUs (AMD EPYC, Intel Xeon).", "search for low forms with the learned potential PET-MAD and D3(BJ) (108 atoms): 2,636 s on 32 vCPUs (AMD EPYC).", "rev-vdW-DF2 single point in our DFT code, with a search for lower electronic states, 5 runs (105 to 108 atoms): 33 to 100 s each on 16 vCPUs (AMD EPYC, Intel Xeon, Intel Xeon 6975P-C).", "RPBE single point in our DFT code, with a search for lower electronic states, 5 runs (105 to 108 atoms): 28 to 95 s each on 16 vCPUs (AMD EPYC, Intel Xeon Platinum 8488C).", "HSE06-D3(BJ) single point in our DFT code, with a search for lower electronic states, 3 runs (108 atoms): 13 to 16 s each on one H100.", "ωB97M-V single point in our DFT code, with a search for lower electronic states, 3 runs (105 to 108 atoms): 31 to 35 s each on one H200.", "ωB97M-V single point in our DFT code, with a search for lower electronic states, 2 runs (108 atoms): 38 to 44 s each on one H100.", "search for a molecule's low forms with the learned potential OrbMol-v2, 6 runs (2 to 5 atoms): 8 to 16 s each on 8 vCPUs (AMD EPYC, Intel Xeon).", "r²SCAN+rVV10 relaxation of a molecule in our DFT code, with the learned potential OrbMol-v2 choosing the steps, 6 runs (2 to 5 atoms): 12 to 22 s each on 16 vCPUs (AMD EPYC).", "r²SCAN+rVV10 single point of a molecule in our DFT code, with a search for lower electronic states, 6 runs (2 to 5 atoms): 32 to 120 s each on 8 vCPUs (AMD EPYC, Intel Xeon).", "rev-vdW-DF2 single point of a molecule in our DFT code, with a search for lower electronic states, 6 runs (2 to 5 atoms): 18 to 65 s each on 8 vCPUs (AMD EPYC, Intel Xeon).", "RPBE single point of a molecule in our DFT code, with a search for lower electronic states, 6 runs (2 to 5 atoms): 9 to 31 s each on 8 vCPUs (AMD EPYC, Intel Xeon).", "HSE06-D3(BJ) single point of a molecule in our DFT code, with a search for lower electronic states, 3 runs (2 to 3 atoms): 19 to 27 s each on 8 vCPUs (AMD EPYC).", "ωB97M-V single point of a molecule in our DFT code, with a search for lower electronic states, 3 runs (2 to 3 atoms): 57 to 90 s each on 8 vCPUs (AMD EPYC).", "HSE06-D3(BJ) single point in our DFT code, with a search for lower electronic states, 2 runs (105 atoms): 15 to 19 s each on one H200.", "HSE06-D3(BJ) single point of a molecule in our DFT code, with a search for lower electronic states (3 atoms): 13 s on one H100.", "ωB97M-V single point of a molecule in our DFT code, with a search for lower electronic states (3 atoms): 16 s on one H100.", "HSE06-D3(BJ) single point of a molecule in our DFT code, with a search for lower electronic states, 2 runs (5 atoms): 11 to 17 s each on one H200.", "ωB97M-V single point of a molecule in our DFT code, with a search for lower electronic states, 2 runs (5 atoms): 18 to 20 s each on one H200.", "r²SCAN+rVV10 single point of the bulk crystal in our DFT code, with a search for lower electronic states (3 atoms): 4 s on 16 vCPUs (AMD EPYC).", "rev-vdW-DF2 single point of the bulk crystal in our DFT code, with a search for lower electronic states (3 atoms): 3 s on 16 vCPUs (AMD EPYC).", "RPBE single point of the bulk crystal in our DFT code, with a search for lower electronic states (3 atoms): 4 s on 16 vCPUs (AMD EPYC).", "HSE06-D3(BJ) single point of the bulk crystal in our DFT code, with a search for lower electronic states (3 atoms): 34 s on 16 vCPUs (AMD EPYC).", "ωB97M-V single point of the bulk crystal in our DFT code, with a search for lower electronic states (3 atoms): 17 s on one H200."]}